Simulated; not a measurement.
{"formula": "FePd12Cu3", "space_group": "P4/mmm", "property": "magnetic ground state among collinear orders", "method": {"name": "r²SCAN", "program": "dft", "known_error": "On metals of V to Ni other than oxides and halides in our tests, it told rightly whether a magnet has a net moment or is an antiferromagnet in 82 of 96, made strong magnets' net moments 14% too large on average, and gave moments to 13 of 22 that have no magnetic order. Its competing phases and elements may have used any of our builds. Put on one zero, their energies agreed within 0.13 meV per atom in nine of ten, but about one magnetic run in fifty ended in another state."}, "notes": ["The moments are spins alone, and a site's is that within a sphere whose radius is about 0.4 of its atom's shortest bond.", "A label such as Pd1 counts that element's sites, in the structure's order.", "Moments that are too large can reverse the polarisation's sign, as they do in iron.", "r²SCAN puts the magnetic metals Cr, Fe and Co too low in energy beside many of their compounds, so one that has been made can seem unstable, most of all where that element is among its competing phases.", "In our tests r²SCAN made most magnetic metals' net moments too large, a few by over half. A weak moment can be several times too large, and even a large one may not be real."], "caution": "Some of these results are doubtful; see the notes after them.", "values": {"magnetic_order": "ferromagnetic", "kind_of_order_is_decided_in_this_method": true, "net_moment_μB_per_formula_unit": 5.58, "magnetisation_T": 0.29, "site_moments_μB": {"Fe": 3.56, "Pd1": 0.31, "Pd2": 0.05, "Pd3": 0.18, "Pd4": 0.29, "Pd5": 0.1}, "spin_polarisation_at_fermi_level_percent": -27, "list_of_orders": [{"order": "spins opposed in none of the Fe–Fe pairs at 3.85 Å and all at 15.31 Å", "energy_meV_per_magnetic_atom": -20}, {"order": "parallel spins", "energy_meV_per_magnetic_atom": 0}, {"order": "spins opposed in half of the Fe–Fe pairs at 3.85 Å and none at 15.31 Å", "energy_meV_per_magnetic_atom": 106}, {"order": "spins opposed in half of the Fe–Fe pairs at 3.85 Å and all at 15.31 Å", "energy_meV_per_magnetic_atom": 107}, {"order": "spins opposed in all of the Fe–Fe pairs at 3.85 Å and all at 15.31 Å", "energy_meV_per_magnetic_atom": 160}]}, "structure": {"cell": {"a": 3.852, "c": 15.309}, "sites": [["Fe", "1a", 0, 0, 0], ["Pd", "1c", 0.5, 0.5, 0], ["Pd", "1d", 0.5, 0.5, 0.5], ["Pd", "2h", 0.5, 0.5, 0.2502], ["Pd", "4i", 0, 0.5, 0.1244], ["Pd", "4i", 0, 0.5, 0.3755], ["Cu", "1b", 0, 0, 0.5], ["Cu", "2g", 0, 0, 0.2508]], "relaxed_in": "r²SCAN", "starting_structure": "a calculated one from the Alexandria database"}, "ground_state": {"method": "r²SCAN", "program": "dft", "energy_above_hull_meV_per_atom": 20}, "notes_on_the_results": {"notes": ["By their coarse meshes of k-points, the list's energies can be several meV off.", "The polarisation is averaged over about 0.1 eV, and is negative since it favours the minority spin.", "This is the lowest state found from eight collinear starts. The list's distances and energies, per Fe, are from rougher runs with fewer k-points, on the structure relaxed from parallel spins. With the full k-points, and relaxed only where that promised a gain, the best other state lies 8.4 meV per Fe higher. The list leaves out further states, from +167 up.", "The list's differences are far larger than the final runs', so its states probably have other fillings of the orbitals, and those differences aren't couplings of the spins."]}}